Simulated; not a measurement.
{"formula": "WB2", "space_group": "P6_3/mmc", "property": "barrier to an atom's migration", "of": {"atom": "B", "mechanism": "vacancy", "path": "the easiest"}, "method": {"name": "r²SCAN in a supercell, on paths from nudged elastic bands in the learned potential PET-MAD", "program": "The DFT code, with UPET 0.3.1 and ASE 3.30 for the paths", "known_error": "For vacancies in eight pure metals in our tests, plain r²SCAN missed measured barriers by 0.12 eV on average."}, "notes": ["The barrier is the least energy, above the lowest form of one isolated vacancy, at which the hops that were found join into an endless path. The energy to make the vacancy, its binding to other defects, and zero-point motion are left out.", "The supercell has 108 atoms and repeats every 9.0 Å, with the crystal's lattice held. The vacancy is neutral, since the crystal is a metal.", "The potential's own figures and the size corrections come from structures that the learned potential PET-MAD relaxed and DFT didn't. The potential was trained on r²SCAN.", "Each energy has its own size correction, for the strain between the defect and its periodic copies, which the potential finds in a cell of 324 atoms.", "An element's sites are numbered in the order in which the structure lists them.", "The search follows a limited number of forms and hops, and can miss a lower path.", "Fixed settings of the search for hops, unless a run says otherwise: BFGS relaxes the defect's forms to 0.015 eV/Å or for 150 steps, whichever comes first. Each hop is first relaxed halfway along, in up to 5 of the roomiest ways past the atoms in between. Only hops that may bear on a barrier, and a few more, get a band, by one of those ways. Another way gets one only if its middle lies below that band's top, so a lower way can be missed. A band starts with 5 to 9 images between its ends, and has springs of 1 eV/Å² and the improved tangent. FIRE moves it to 0.3 eV/Å or for 25 steps, and then, with its top image climbing and looser limits for the others, to 0.04 eV/Å or for 80 steps. A band that passes a resting place is split there. A top image that hasn't settled is then moved on its own, by BFGS. A hop is given up if its ends relax to other places, if over 0.12 eV/Å is left on its top image, or if an atom jumps over 2.2 Å between images. In a larger cell BFGS relaxes each form and saddle to 0.01 eV/Å or for 110 steps, with a saddle kept from moving along its band. Any band still running 120 minutes into the search is stopped, and so is any relaxation at 180 minutes.", "Fixed settings of DFT's correction of a hop: it takes up to 10 quasi-Newton steps, which start from the potential's force constants and move no atom over 0.2 Å. They end once the next is predicted to change the energy by under 0.02 eV, or 0.06 after the last that is allowed, and that change is added. A saddle whose first forces reach 0.15 eV/Å (rms) is also tested by a step off it, if any step is left.", "The values leave out spin–orbit coupling.", "The remaining notes are on the crystal's structure and ground state.", "A real form can lie above another if it is made at high pressure or temperature. DFT can also misrank two forms, as r²SCAN puts rutile above anatase, and hcp Co above bcc."], "structure": {"cell": {"a": 3.01, "c": 13.971}, "sites": [["W", "4f", "1/3", "2/3", 0.6354], ["B", "2b", 0, 0, 0.25], ["B", "2c", "1/3", "2/3", 0.25], ["B", "4f", "1/3", "2/3", 0.0232]], "relaxed_in": "r²SCAN", "starting_structure": "a measured one from the Crystallography Open Database"}, "values": {"barrier_eV": 1.25, "path_crosses_the_crystal": "in the ab plane", "hops_calculated_in_DFT": [{"between": "B1 and B2", "length_Å": 1.74, "direction": "along ⟨1 −1 0⟩", "saddle_above_the_lowest_form_eV": 1.25}], "neighbours_of_the_moving_atom": {"at_the_limiting_saddle": "4 W at 2.20 Å and 4 B at 2.23 Å", "nearest_other_atom_there": "W at 3.00 Å", "nearest_W_there_had_they_not_moved": "2.20 Å", "nearest_W_when_it_is_on_its_lattice_site": "6 at 2.36 Å"}, "size_correction_in_the_barrier_eV": -0.03, "by_the_learned_potential_alone": {"barrier_eV": 1.26, "energies_along_the_limiting_hop_without_size_correction_eV": [0.0, 0.29, 0.93, 1.29, 1.08, 0.68, 0.45], "limiting_hop_bows_by_Å": 0.0}}, "ground_state": {"method": "r²SCAN", "program": "dft", "energy_above_hull_meV_per_atom": 34, "magnetic_order": "none"}, "notes_on_the_results": {"notes": ["As the potential relaxes it, without DFT, the vacancy is lowest at B1. It is 0.45 eV higher at B2 and 3.36 eV higher at B3.", "On the potential's vacancy and saddle, r²SCAN found forces of 0.17 eV/Å (rms). Relaxing them in r²SCAN moved atoms by up to 0.05 Å. That took 1 step for the vacancy and 1 step for the saddle.", "Of 9 candidate hops, the potential has a finished band for 1. Those with no finished band include one from B3 to B3, of 1.85 Å, whose roughly relaxed middle lies at 4.63 eV.", "No barrier is given for all three directions, since the search in the learned potential found no path in all three directions among the hops of up to 6.3 Å that it screened. It dropped 7 of those, for lying over about 5 eV halfway or for sliding to another resting place. Longer hops weren't tried.", "In the supercell the potential has 1.29 eV for the saddle that limits its own easiest path, and on the same structures, with no atom moved, a second potential, PET-OMat, has 1.24 eV.", "The remaining notes are on the crystal's structure and ground state.", "The crystal lies 34 meV per atom above another structure of this formula, one from our own calculations in space group P6_3/mmc too but with its atoms arranged differently."]}, "run_times": {"this_property": ["The learned potential PET-MAD, relaxations and nudged elastic bands for a vacancy's hops, then single points of the smaller cell in PET-OMat (107 atoms, at least 1 path, minima and saddles relaxed again with 323 atoms): 4.4 min on 16 vCPUs (AMD EPYC).", "The learned potential PET-MAD, finite-difference Hessian to precondition DFT's steps, 2 runs (107 atoms): 2.2 min each on 4 vCPUs (AMD EPYC).", "r²SCAN single point, 5 runs (107 atoms, 75 k-points): 50 s to 3.0 min each on 16 vCPUs (AMD EPYC), summing to 7.9 min.", "Together these used 3.6 vCPU-hours."]}}